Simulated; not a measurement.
{"formula": "YbO(OH)", "space_group": "Pnma", "property": "magnetic ground state among collinear orders", "method": {"name": "r²SCAN", "program": "dft", "known_error": "On compounds of Ce, Yb and the actinides in our tests, it told rightly whether a magnet has a net moment or is an antiferromagnet in 29 of 41, and gave moments to 30 of 43 that have no magnetic order. Its competing phases and elements may have used any of our builds. Put on one zero, their energies agreed within 0.13 meV per atom in nine of ten, but about one magnetic run in fifty ended in another state."}, "notes": ["The moments are spins alone, and a site's is that within a sphere whose radius is about 0.4 of its atom's shortest bond.", "A label such as O1 counts that element's sites, in the structure's order.", "The values with spin–orbit coupling rest on a further run, with no atom moved and the spins started along c. All the others leave it out.", "r²SCAN binds trivalent Yb too weakly, by about 0.6 eV for each Yb atom beyond its usual error, and divalent YbCl₂ by 0.4, in our tests against measurement. It also puts Yb's filled 4f levels too high, which narrows the gap of a compound of divalent Yb or closes it.", "Beside the open 4f shell of trivalent Ce, Eu or Yb, the gap in r²SCAN usually opens at the 4f levels, and was 4 to 8 times too narrow in our tests on five oxides.", "With spin–orbit coupling a gap in r²SCAN is usually too narrow, so it needn't be nearer the real one than the gap without."], "caution": "Some of these results are doubtful; see the notes after them.", "values": {"magnetic_order": "ferromagnetic", "kind_of_order_is_decided_in_this_method": false, "net_moment_μB_per_formula_unit": 1.0, "magnetisation_T": 0.25, "site_moments_μB": {"Yb": 0.94, "O1": 0.03}, "with_spin_orbit": {"sizes_of_spin_moments_μB": {"Yb": 0.86}, "net_spin_moment_μB_per_formula_unit": 0.92}, "without_it_on_the_same_k_points": {"sizes_of_spin_moments_μB": {"Yb": 0.94}, "net_spin_moment_μB_per_formula_unit": 1.0}, "list_of_orders": [{"order": "parallel spins", "energy_meV_per_magnetic_atom": 0}, {"order": "spins opposed in none of the Yb–Yb pairs at 3.44 Å, all at 3.68 Å and none at 3.78 Å", "energy_meV_per_magnetic_atom": 0.4}, {"order": "spins opposed in none of the Yb–Yb pairs at 3.44 Å, none at 3.68 Å and half at 3.78 Å", "energy_meV_per_magnetic_atom": 0.6}, {"order": "spins opposed in none of the Yb–Yb pairs at 3.44 Å, half at 3.68 Å and half at 3.78 Å", "energy_meV_per_magnetic_atom": 0.6}, {"order": "spins opposed in all of the Yb–Yb pairs at 3.44 Å, half at 3.68 Å and half at 3.78 Å", "energy_meV_per_magnetic_atom": 1.4}]}, "structure": {"cell": {"a": 10.798, "b": 3.439, "c": 4.956}, "sites": [["Yb", "4c", 0.1442, 0.25, 0.0946], ["O", "4c", 0.3087, 0.25, 0.8404], ["O", "4c", 0.4338, 0.25, 0.3243], ["H", "4c", 0.4017, 0.25, 0.1379]], "relaxed_in": "r²SCAN", "starting_structure": "a guess, made by putting other elements into another crystal's structure, and relaxing or resizing it with learned potentials"}, "ground_state": {"method": "r²SCAN", "program": "dft", "energy_above_hull_meV_per_atom": 27}, "notes_on_the_results": {"notes": ["By their coarse meshes of k-points, the list's energies can be several meV off.", "The crystal lies 27 meV per atom above another structure of this formula, one from the Materials Project in space group P2_1/m.", "The magnetic order is undecided, since the lowest states are too close to rank with confidence. One of them has opposed spins and no net moment, and the values are for another.", "This is the lowest state found from 14 collinear starts. The list's distances and energies, per Yb, are from rougher runs with fewer k-points, on the structure relaxed from parallel spins. With the full k-points, and relaxed only where that promised a gain, the best other state lies 0.4 meV per Yb higher. The gap depends on the order: in r²SCAN and on the same k-points, another state, with opposed spins and no net moment, has a gap that is 0.14 eV wider. In the rougher runs, an opposed order at +1.1 meV per Yb has a gap in r²SCAN that is 0.21 eV wider than parallel spins'. The list leaves out further states, from +0.8 up."]}}